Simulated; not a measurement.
{"formula": "PdPuI6", "space_group": "C2/m", "property": "magnetic ordering temperature, exchange couplings and magnons", "method": {"name": "r²SCAN+rVV10 fit to collinear orders' energies, with a classical Monte Carlo", "program": "The DFT code and UppASD 6.0.2", "known_error": "Our tests had too few crystals with such spins to give its error."}, "notes": ["The couplings are from the energies of collinear orders, with the relaxed crystal held. 16 runs were made, in cells of up to 32 atoms. The k-meshes have 16 to 32 points.", "The Curie–Weiss temperature is much rougher than an ordering temperature, and can have the wrong sign where couplings compete.", "With the same couplings, quantum spins S would have mean-field and Curie–Weiss temperatures (S + 1)/S times as large as these classical ones.", "The remaining notes are on the crystal's structure and ground state.", "A partly filled 5f shell has several states in r²SCAN, and a calculation can end in one that is up to 0.1 eV per atom above the lowest, with another gap and another ranking of the magnetic orders.", "r²SCAN puts the filled 5f levels of plutonium too high and the empty ones too low, so the real gap may be much wider than r²SCAN's, as it was by 1.5 to 2 eV in our tests of three dioxides.", "r²SCAN+rVV10 can choose the wrong magnetic order, or give one to a crystal that really has none."], "caution": "Some of these results are doubtful; see the notes after them.", "values": {"neel_temperature_K": null}, "structure": {"cell": {"a": 7.485, "b": 11.98, "c": 7.524, "beta": 112.67}, "sites": [["Pd", "2a", 0, 0, 0], ["Pu", "2d", 0, 0.5, 0.5], ["I", "4i", 0.2712, 0, 0.7394], ["I", "8j", 0.2104, 0.1624, 0.2243]], "relaxed_in": "r²SCAN+rVV10", "starting_structure": "a guess, made by putting other elements into a known structure and scaling its cell"}, "ground_state": {"method": "r²SCAN+rVV10", "program": "dft", "energy_above_hull_meV_per_atom": 64, "magnetic_order": "antiferromagnetic"}, "notes_on_the_results": {"notes": ["Because of the f moments of Pu, none of the figures below is given as a value.", "They are fitted to E = −Σ J e·e over pairs of unit vectors, so a positive J favours parallel spins. There are 5 couplings, out to 9.2 Å, which take in those of longer bonds. The fit misses the energies by 0.05 meV per spin, where those energies span 7.9 meV per spin. The spins are Pu 4.0 μB, by the orders' net moments. Spin–orbit coupling is left out, and the functional describes the f moments of Pu badly, so what follows may be far from the truth.", "The chief couplings in meV, each with the first atom's number of such neighbours and how their spins lie: Pu–Pu +0.22 (4 at 7.06 Å, parallel), −0.15 (2 at 7.48 Å, parallel), −0.28 (2 at 7.52 Å, opposed), −3.21 (2 at 8.32 Å, opposed), −0.05 (4 at 9.21 Å, opposed).", "All of one atom's couplings add up to: Pu +7.78 meV. In such a sum each counts as positive where it favours this order. In the model, parallel spins lie 7.2 meV per spin above this order, with the structure held.", "In the model this order is stable against every small turn, so no spiral, canting or other order lies lower.", "In a classical Monte Carlo (UppASD) it orders at 16 K, against 30 K in mean field. The order's stiffness depends on distant couplings, which stand in for all longer ones, so the Monte Carlo's figure is rough. The Curie–Weiss temperature is −26 K for these classical spins.", "Magnons, by UppASD's linear spin-wave theory without anisotropy: their band is 4.5 meV wide, and long waves travel at 4.4 km/s in the fastest direction and 0.91 in the slowest. But the long waves depend too much on distant couplings for that to be given as a value.", "The remaining notes are on the crystal's structure and ground state.", "The crystal's relaxation moved far from the starting structure.", "Started from a learned potential's guess instead, DFT relaxes the crystal into another form, with space group C2/m and 39.11 Å³ per atom, which is 5 meV per atom lower.", "The ground state's moments on plutonium are the spins alone, without the orbital moments that spin–orbit coupling brings. The real moments on plutonium, and their order, may be quite different, or they may vanish.", "The ground state's band edges weren't searched for again with spin–orbit coupling, so its gap with that may be too wide."]}, "run_times": {"this_property": ["r²SCAN+rVV10 single point, 16 runs (spin-polarised): from 51 s (16 atoms, 32 k-points) to 5.3 min (32 atoms, 16 k-points) on 16 vCPUs (Intel Xeon), summing to 42 min.", "UppASD, classical Heisenberg Monte Carlo temperature scan with the model's ground state and spin waves (2 spins and 14 couplings per cell, supercells of some thousands of spins): 21 s on 16 vCPUs (AMD EPYC).", "Together these used 11 vCPU-hours."]}}